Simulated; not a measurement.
{"material": "amorphous Hf₆₀Y₃₄Nb₆ oxide", "nominal_atomic_percent": {"Hf": 20.98, "Nb": 2.1, "O": 65.03, "Y": 11.89}, "how_its_cells_were_made": "The learned potential PET-MAD-S 1.6 cooled 6 melts of about 100 atoms (starting temperature 4200 to 4500 K) at 93 to 300 K/ps, with its pressure corrected to DFT's, to 45% of their starting temperature, and then to 300 K in a few ps. VASP, in r²SCAN+rVV10 without spin, then relaxed each glass's atoms and volume at 0 K. Springs kept the hot anions from pairing. So fast a quench leaves more disorder than a real glass has, and the composition may really crystallise or unmix.", "cell": "Number 4 of 6. One cell's values scatter about the glass's.", "atoms_in_the_cell": {"Hf": 21, "Nb": 2, "O": 65, "Y": 12}, "structure": {"method": "A learned potential's quench, last relaxed in r²SCAN+rVV10 by our DFT code.", "cubic_cell_side_angstrom": 10.694, "positions_angstrom": {"Hf": [[6.53, 5.35, 10.2], [8.71, 7.36, 0.91], [8.7, 5.74, 5.6], [6.41, 0.18, 7.05], [5.96, 7.3, 6.68], [1.19, 7.84, 9.85], [10.11, 0.43, 7.32], [4.28, 2.14, 9.6], [2.39, 2.44, 2.85], [3.14, 10.01, 7.51], [7.45, 5.11, 2.85], [1.24, 2.24, 9.79], [0.32, 7.93, 6.55], [10.57, 4.22, 1.51], [4.55, 7.94, 9.52], [0.48, 0.13, 4.46], [5.53, 2.71, 1.79], [0.88, 4.54, 5.21], [3.0, 10.23, 1.34], [3.04, 7.84, 4.58], [2.8, 2.08, 6.2]], "Nb": [[6.59, 10.35, 1.02], [6.34, 3.59, 7.42]], "O": [[2.89, 6.65, 9.71], [9.35, 2.76, 1.95], [5.77, 1.22, 0.12], [4.01, 1.23, 2.19], [2.29, 8.47, 6.44], [4.48, 3.58, 6.61], [7.15, 3.95, 1.0], [7.28, 8.77, 0.1], [2.84, 1.05, 10.61], [6.51, 9.32, 2.68], [9.48, 0.15, 3.35], [0.12, 2.02, 8.16], [4.96, 8.06, 5.05], [9.93, 8.45, 10.37], [7.25, 2.63, 6.16], [9.1, 7.01, 7.21], [6.98, 0.23, 5.09], [1.07, 4.59, 3.16], [9.82, 1.31, 5.59], [7.13, 8.9, 6.68], [2.98, 6.84, 2.77], [3.71, 9.39, 3.12], [10.58, 1.08, 10.59], [4.82, 3.66, 0.12], [8.77, 4.28, 4.22], [9.96, 9.46, 5.7], [10.34, 3.73, 10.2], [1.47, 0.55, 2.59], [0.01, 6.47, 5.0], [2.95, 1.34, 8.16], [1.9, 3.76, 6.74], [6.41, 7.27, 8.78], [1.5, 8.92, 1.01], [2.72, 9.12, 9.27], [6.65, 1.1, 2.5], [6.39, 3.42, 3.5], [6.73, 5.4, 6.33], [2.71, 5.8, 5.33], [5.08, 9.74, 8.28], [8.24, 0.16, 8.11], [1.24, 8.83, 4.12], [7.93, 6.95, 4.26], [8.28, 0.29, 0.62], [4.41, 0.31, 6.15], [0.86, 6.17, 0.6], [3.86, 3.88, 2.48], [1.63, 3.18, 1.08], [5.77, 1.86, 8.23], [5.7, 5.88, 3.49], [0.11, 9.26, 8.12], [10.02, 4.45, 6.52], [4.21, 7.23, 7.56], [5.28, 4.86, 8.64], [3.81, 2.23, 4.46], [9.38, 5.77, 2.06], [7.0, 6.52, 1.41], [1.3, 2.4, 4.59], [1.6, 0.33, 6.26], [4.91, 6.47, 0.28], [8.47, 6.19, 9.92], [9.54, 8.4, 2.42], [7.68, 3.86, 8.87], [0.84, 6.58, 8.15], [4.69, 9.3, 0.56], [2.73, 3.7, 9.42]], "Y": [[8.6, 2.29, 10.53], [3.11, 5.3, 7.83], [5.05, 0.21, 4.0], [9.85, 5.1, 8.58], [3.05, 5.11, 0.66], [8.33, 8.55, 8.7], [4.57, 4.45, 4.51], [5.15, 7.57, 2.26], [10.3, 10.26, 1.34], [0.68, 7.1, 2.72], [8.26, 2.02, 4.1], [8.2, 9.14, 4.29]]}}, "density": {"method": "The volume that VASP's r²SCAN+rVV10 gave after the learned potential's quench.", "known_error": "It was 4% from the measured density (root mean square) in 45 oxide glasses and dense films.", "g_per_cm3": 8.2}, "thermal_conductivity": {"method": "Calculated by the harmonic theory of Allen and Feldman, in r²SCAN+rVV10 without spin, by our plane-wave PAW DFT code. That relaxed the cell's atoms again at its volume, to 0.003 eV/Å, and found its force constants by perturbation theory, at 500 eV and Γ. They were interpolated to 4×4×4 wavevectors, with the long-ranged forces of the Born charges. A mode's diffusivity sums its couplings to the others by the heat flux, and we gave that sum's delta function a Gaussian's standard deviation of 1.1 meV, which is four spacings of the lower half of the modes. The modes have Bose–Einstein statistics, and the structure is frozen at every temperature. Anharmonicity, the long free paths of sound waves, any electrons' heat and a film's interfaces are left out.", "known_error": "It usually reads low, and it failed its check on films. For about 55 bulk oxide glasses at room temperature, it gave a median 0.8 of the measured value, and 0.65 to 1.1 for eight in ten. About a quarter of those were measured as diffusivities, which we multiplied by our own heat capacities. For 19 oxide and nitride films the median was 0.8 too, but that range was 0.5 to 1.6, and it predicted the changes between one laboratory's films no better than assuming none. In–Zn and In–Ga–Zn oxides read 0.45 to 0.75, and no oxide of Hf or Zr could be checked. Other temperatures are nearly unchecked, and the cold values can be much lower still, as Si₃N₄'s was at 100 K.", "at_300_k_w_per_m_k": 0.907, "along_x_y_and_z_at_300_k_w_per_m_k": [0.886, 0.874, 0.961], "by_temperature_w_per_m_k": {"100 K": 0.436, "150 K": 0.614, "200 K": 0.747, "250 K": 0.841, "300 K": 0.907, "400 K": 0.988, "500 K": 1.03, "600 K": 1.06}}, "dielectric_response": {"method": "Perturbation theory in r²SCAN+rVV10 by our DFT code, on a shifted 2×2×2 mesh, with the ions' part from the harmonic modes at Γ. One soft mode can dominate that part in a cell.", "known_error": "These weren't themselves checked against measurements. In 356 oxide cells both constants were a median 2% above those of a method in VASP, whose static constant erred by about 25% against measured oxides. That one was 1.6 to 1.8 times too high for five of nine films with much La or Zr, and only 0.4 to 0.6 of the four highest measured constants, those of Nb₂O₅, SrTa₂O₆, LaLuO₃ and a bismuth borate.", "electronic_dielectric_constant": 4.46, "static_dielectric_constant": 25.8, "mean_born_charges_e": {"Hf": 4.94, "Nb": 5.94, "O": -2.51, "Y": 3.99}}, "notes_on_the_results": {"remarks": ["1 of the 6 melts showed Bragg peaks at first, and ended amorphous only when cooled again, faster."]}, "run_times": ["r²SCAN+rVV10 relaxation, perturbation theory with a field and Allen–Feldman sums in our DFT code (100 atoms): 745 s on 16 vCPUs (AMD EPYC)."]}